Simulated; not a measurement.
{"material": "ZrRhP", "space_group": "Pnma (62)", "method": "Plane-wave PAW DFT in our DFT code, on a perfect, fully ordered crystal, which may really be disordered, or stable only at another pressure or temperature. The main method, r²SCAN, relaxed it at 0 K within its space group, and searched its primitive cell for a lower electronic or magnetic state. Its Fermi surface is in r²SCAN, PBEsol, LAK (the meta-GGA of Lebeda, Aschebrock and Kümmel), HSE06 and r²SCAN with spin–orbit coupling, all from that structure and any moments, with no further search. Spin–orbit coupling is left out unless it's named. The interpolated bands were cut into sheets at a row of energies, for a thermal mean at 295 K, and Chambers's formula was summed over the electrons' semiclassical orbits on them, without magnetic breakdown. Except in any section on phonons, the scattering isn't calculated. Every state is assumed to have either the same mean free path λ or the same relaxation time, whose size then cancels from the weak-field Hall coefficient.", "definitions": "The Hall tensor R is that of E = (R B) × J, and is negative for electrons. Its mean is a third of its trace. The Hall density is 1/|eR|, from that mean, and counts the carriers only for a single round pocket. ρλ is the resistivity times an equal path, and its mean is that of the mean conductivity. The Hall mobility is the size of the mean R over the mean resistivity, so in an anisotropic metal it mixes directions. It's left out where the anisotropy is extreme, or puts it above the mobility for every choice of axes. The ballistic conductance is per area of the named plane. x lies along a, y in the plane of a and b, and z at right angles to both.", "tests": "Our tests, as shares of a Hall tensor's largest component (or of 0.5e-10 m³/C, if that is more), for assumed scattering: in the main method, finer meshes and sheets moved about 4,000 metals' tensors at 0 K by a median 0.3%, about one in 100 by over 10%, and the worst by 56%. Our own sum over the triangles stands in for the orbits where the usual sheets failed, where ρλ differs over tenfold between directions, or where the tensors at 0 and 295 K lie very far apart. In PBEsol, VASP with BoltzTraP2 repeated 131 cells of up to 8 atoms within a median 2.5% for equal paths and 5% for equal times, though a tenth were over about 20% off, and the worst 73%. The finer settings moved the mean transverse magnetoresistance at 100 T nm by a median 0.3% of itself and up to 20%, where it's over 0.001%. HSE06's k-mesh is twice as coarse as the others', and neither it nor the phonons' meshes were tested.", "lab_check": "Our Hall coefficients missed their lab check, which was fixed beforehand for equal paths. In 15 nonmagnetic compounds at room temperature, two of them silicides and none an aluminide, the main method's differed from the measured ones by a median 59%, with one sign wrong, and 5 of 14 elements' signs were wrong too. For equal times the compounds' differed by 57%, with no sign wrong. With the phonons' own scattering they differed by 39%, with no sign wrong, in the 14 that gave a value. Most of the measurements are of films or were read off figures, and three doubtful ones were left out. Other studies of three of our worst misses, which we looked for only afterwards, differ from those used by up to tenfold and lie nearer to ours, so these figures may overstate our errors up to twofold.", "series": ["Crystals in Pnma with 4 P, 4 Rh and 4 X in the primitive cell: Hall coefficients", "Crystals in Pnma with 4 P, 4 Zr and 4 X in the primitive cell: Hall coefficients"], "doubts": ["Some of these results are doubtful; see the notes after them."], "with_the_phonons'_scattering": "Its phonons weren't calculated, so its stability is unchecked too.", "Hall_coefficient_at_295_K_for_assumed_scattering_1e-10_m3_C": {"r²SCAN": {"equal_mean_free_paths": {"field along a": 11.8, "field along b": 19.9, "field along c": 112.0, "mean": 47.8}, "equal_relaxation_times": {"field along a": -135.0, "field along b": -73.8, "field along c": -31.4, "mean": -79.9}}, "PBEsol": {"equal_mean_free_paths": {"field along a": 9.11, "field along b": 21.9, "field along c": 88.6, "mean": 39.9}, "equal_relaxation_times": {"field along a": -106.0, "field along b": -52.1, "field along c": -21.7, "mean": -60.0}}, "LAK": {"equal_mean_free_paths": {"field along a": 17.9, "field along b": 19.3, "field along c": 116.0, "mean": 51.0}, "equal_relaxation_times": {"field along a": -136.0, "field along b": -80.3, "field along c": -40.0, "mean": -85.3}}, "HSE06": {"equal_mean_free_paths": {"field along a": 36.9, "field along b": -25.6, "field along c": 246.0, "mean": 85.9}, "equal_relaxation_times": {"field along a": -91.3, "field along b": -114.0, "field along c": 125.0, "mean": -26.6}}, "r²SCAN with spin–orbit coupling": {"equal_mean_free_paths": {"field along a": 16.1, "field along b": 14.8, "field along c": 110.0, "mean": 47.0}, "equal_relaxation_times": {"field along a": -133.0, "field along b": -83.9, "field along c": -44.0, "mean": -87.0}}}, "its_mean_for_equal_paths": {"sign": "All 5 methods with a value have it positive, though they share that assumption.", "range_across_methods_1e-10_m3_C": 46.0, "as_percent_of_their_mean_size": 85.0, "equal_times_give_the_opposite_sign_in": ["r²SCAN", "PBEsol", "LAK", "HSE06", "r²SCAN with spin–orbit coupling"]}, "by_band_in_r²SCAN_for_equal_paths": {"about": "The bands near the Fermi level, upwards in energy, but for those with next to no part. Two that a screw axis sticks together on a face of the zone count as one.", "bands": [{"percent_of_the_conductivity": 51.3, "part_of_the_mean_Hall_coefficient_1e-10_m3_C": 195.0}, {"percent_of_the_conductivity": 48.7, "part_of_the_mean_Hall_coefficient_1e-10_m3_C": -147.0}]}, "magnetoresistance": {"about": "The rise of the resistivity in a field, in % and to no finer than 0.001, for equal paths. It depends only on the field times the path. A mean is over fields and currents along x, y and z. These values have no lab check.", "transverse_mean": {"r²SCAN": {"100 T nm": 7.0, "1000 T nm": 270.0}, "PBEsol": {"100 T nm": 5.8, "1000 T nm": 240.0}, "LAK": {"100 T nm": 7.3, "1000 T nm": 280.0}, "HSE06": {"100 T nm": 9.4, "1000 T nm": 370.0}, "r²SCAN with spin–orbit coupling": {"100 T nm": 6.7, "1000 T nm": 280.0}}, "longitudinal_mean": {"r²SCAN": {"100 T nm": 1.3, "1000 T nm": 16.0}, "PBEsol": {"100 T nm": 1.1, "1000 T nm": 16.0}, "LAK": {"100 T nm": 1.3, "1000 T nm": 16.0}, "HSE06": {"100 T nm": 1.3, "1000 T nm": 13.0}, "r²SCAN with spin–orbit coupling": {"100 T nm": 1.2, "1000 T nm": 16.0}}, "in_r²SCAN_at_100_T_nm": {"field along x": {"current along x": 1.7, "current along y": 7.0, "current along z": 9.5}, "field along y": {"current along x": 4.2, "current along y": 0.87, "current along z": 4.8}, "field along z": {"current along x": 9.2, "current along y": 7.2, "current along z": 1.3}}}, "Fermi_surface": {"r²SCAN": {"rho_lambda_1e-16_ohm_m2": {"along a": 175.0, "along b": 162.0, "along c": 151.0, "mean": 162.0}, "mean_speed_1e5_m_s": 3.15, "ballistic_conductance_1e15_S_m2": {"(001)": 0.0483, "(100)": 0.0447, "(010)": 0.0462, "(110)": 0.0457, "(101)": 0.046, "(011)": 0.0467, "(111)": 0.0461}}, "PBEsol": {"rho_lambda_1e-16_ohm_m2": {"along a": 139.0, "along b": 131.0, "along c": 122.0, "mean": 130.0}, "mean_speed_1e5_m_s": 2.95, "ballistic_conductance_1e15_S_m2": {"(001)": 0.0602, "(100)": 0.0563, "(010)": 0.0577, "(110)": 0.0569, "(101)": 0.057, "(011)": 0.0581, "(111)": 0.0573}}, "LAK": {"rho_lambda_1e-16_ohm_m2": {"along a": 183.0, "along b": 171.0, "along c": 161.0, "mean": 171.0}, "mean_speed_1e5_m_s": 3.19, "ballistic_conductance_1e15_S_m2": {"(001)": 0.0455, "(100)": 0.0425, "(010)": 0.0438, "(110)": 0.0435, "(101)": 0.0437, "(011)": 0.0442, "(111)": 0.0438}}, "HSE06": {"rho_lambda_1e-16_ohm_m2": {"along a": 278.0, "along b": 232.0, "along c": 248.0, "mean": 251.0}, "mean_speed_1e5_m_s": 4.03, "ballistic_conductance_1e15_S_m2": {"(001)": 0.0292, "(100)": 0.0278, "(010)": 0.0312, "(110)": 0.0305, "(101)": 0.0294, "(011)": 0.0311, "(111)": 0.0306}}, "r²SCAN with spin–orbit coupling": {"rho_lambda_1e-16_ohm_m2": {"along a": 177.0, "along b": 171.0, "along c": 162.0, "mean": 170.0}, "mean_speed_1e5_m_s": 3.03, "ballistic_conductance_1e15_S_m2": {"(001)": 0.0456, "(100)": 0.0437, "(010)": 0.0439, "(110)": 0.0437, "(101)": 0.044, "(011)": 0.0443, "(111)": 0.044}}}, "at_0_K": {"Hall_coefficient_1e-10_m3_C": {"r²SCAN": {"equal_mean_free_paths": {"field along a": 150.0, "field along b": 78.4, "field along c": 281.0, "mean": 170.0}, "equal_relaxation_times": {"field along a": -56.3, "field along b": -99.8, "field along c": 110.0, "mean": -15.3}}, "PBEsol": {"equal_mean_free_paths": {"field along a": 91.1, "field along b": 54.4, "field along c": 191.0, "mean": 112.0}, "equal_relaxation_times": {"field along a": -60.5, "field along b": -66.1, "field along c": 62.9, "mean": -21.2}}, "LAK": {"equal_mean_free_paths": {"field along a": 173.0, "field along b": 85.6, "field along c": 305.0, "mean": 188.0}, "equal_relaxation_times": {"field along a": -43.4, "field along b": -109.0, "field along c": 115.0, "mean": -12.3}}, "HSE06": {"equal_mean_free_paths": {"field along a": 94.2, "field along b": -152.0, "field along c": 391.0, "mean": 111.0}, "equal_relaxation_times": {"field along a": 35.9, "field along b": -144.0, "field along c": 299.0, "mean": 63.7}}, "r²SCAN with spin–orbit coupling": {"equal_mean_free_paths": {"field along a": 169.0, "field along b": 78.3, "field along c": 298.0, "mean": 182.0}, "equal_relaxation_times": {"field along a": -71.9, "field along b": -120.0, "field along c": 119.0, "mean": -24.5}}}, "largest_change_of_a_component_with_finer_meshes_and_sheets_in_r²SCAN": {"equal_mean_free_paths": {"1e-10_m3_C": 0.32, "percent_of_the_largest_component": 0.1}, "equal_relaxation_times": {"1e-10_m3_C": 0.24, "percent_of_the_largest_component": 0.2}}}, "copper_calculated_likewise": {"Hall_coefficient_at_295_K_1e-10_m3_C": {"with_the_phonons'_scattering": {"r²SCAN": -0.399, "PBEsol": -0.389, "RPBE": -0.477}, "equal_mean_free_paths": {"r²SCAN": -0.357, "PBEsol": -0.358, "LAK": -0.35, "HSE06": -0.375}, "equal_relaxation_times": {"r²SCAN": -0.452, "PBEsol": -0.453, "LAK": -0.444, "HSE06": -0.472}}, "transverse_magnetoresistance_at_100_T_nm_percent": {"r²SCAN": 0.027, "PBEsol": 0.027, "LAK": 0.027, "HSE06": 0.028}}, "structure_in_r²SCAN": {"conventional_cell": {"lengths_A": [6.517, 3.7995, 7.4069], "angles_deg": [90.0, 90.0, 90.0]}, "primitive_vectors_A": [[6.517, 0.0, 0.0], [0.0, 3.7995, 0.0], [0.0, 0.0, 7.4069]], "fractional_sites": [["Zr", 0.0267, 0.25, 0.1808], ["Zr", 0.4733, 0.75, 0.6808], ["Zr", 0.9733, 0.75, 0.8192], ["Zr", 0.5267, 0.25, 0.3192], ["Rh", 0.1437, 0.25, 0.5626], ["Rh", 0.3563, 0.75, 0.0626], ["Rh", 0.8563, 0.75, 0.4374], ["Rh", 0.6437, 0.25, 0.9374], ["P", 0.2604, 0.25, 0.878], ["P", 0.2396, 0.75, 0.378], ["P", 0.7396, 0.75, 0.122], ["P", 0.7604, 0.25, 0.622]]}, "notes_on_the_results": {"doubts": ["In r²SCAN, LAK, HSE06 and r²SCAN with spin–orbit coupling its Fermi surface is small, so a slight shift of its bands or slight doping could change these values greatly.", "In HSE06 the program found a gap on its coarse mesh, and warned that it may be false.", "The mean Hall coefficient's sign depends on the scattering: r²SCAN's for equal paths is the opposite of that for equal times, and so may be wrong.", "In r²SCAN its bands' parts of the mean Hall coefficient for equal paths nearly cancel, so unequal scattering could change even its sign."]}, "run_times": ["r²SCAN relaxation of the crystal, with a search for lower electronic states, in our DFT code (12 atoms): 208 s on 32 vCPUs (AMD EPYC).", "r²SCAN Fermi sheets at 295 K, with their orbits in a magnetic field, in our DFT code (12 atoms): 243 s on 16 vCPUs (Intel Xeon).", "r²SCAN Fermi sheets at 0 K, with their orbits in a magnetic field, in our DFT code, 2 runs (12 atoms): 26 to 56 s each on 16 vCPUs (AMD EPYC, Intel Xeon).", "PBEsol Fermi sheets at 295 K, with their orbits in a magnetic field, in our DFT code (12 atoms): 289 s on 16 vCPUs (AMD EPYC 9755).", "PBEsol Fermi sheets at 0 K, with their orbits in a magnetic field, in our DFT code (12 atoms): 30 s on 16 vCPUs (Intel Xeon).", "LAK Fermi sheets at 295 K, with their orbits in a magnetic field, in our DFT code (12 atoms): 205 s on 16 vCPUs (Intel Xeon).", "LAK Fermi sheets at 0 K, with their orbits in a magnetic field, in our DFT code (12 atoms): 47 s on 16 vCPUs (Intel Xeon).", "HSE06 Fermi sheets at 295 K, with their orbits in a magnetic field, in our DFT code (12 atoms): 202 s on 16 vCPUs (AMD EPYC).", "HSE06 Fermi sheets at 0 K, with their orbits in a magnetic field, in our DFT code (12 atoms): 230 s on 16 vCPUs (AMD EPYC 9755).", "r²SCAN with spin–orbit coupling Fermi sheets at 295 K, with their orbits in a magnetic field, in our DFT code (12 atoms): 251 s on 16 vCPUs (AMD EPYC).", "r²SCAN with spin–orbit coupling Fermi sheets at 0 K, with their orbits in a magnetic field, in our DFT code (12 atoms): 125 s on 16 vCPUs (AMD EPYC)."]}